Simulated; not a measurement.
{"formula": "RbCuMgCl6", "space_group": "C2", "property": "spin–orbit splittings at the band edges", "method": {"name": "r²SCAN with spin–orbit coupling", "program": "dft", "known_error": "In our tests on 11 semiconductors with no atom heavier than tellurium, r²SCAN's split-off energies were typically 5% under the measured ones (in Carrier and Wei, arXiv:cond-mat/0403409), while its gaps are usually too narrow, and its spin splittings have had only one test against measurement (Sakano et al., arXiv:1205.3005)."}, "notes": ["The bands, and so the gap, were made self-consistent with spin–orbit coupling, with no atom moved.", "Coordinates of k are in the reciprocal axes of the conventional cell."], "caution": "The crystal's structure or ground state is in some doubt; see the notes after the results.", "values": {"r²SCAN_gap_without_the_coupling_eV": 0.6, "r²SCAN_gap_with_the_coupling_eV": 0.59, "valence_top_at": "near k = (0, 0, 0.42)", "conduction_bottom_at": "near k = (0.01, 0.54, −0.49)", "valence_spin_splitting_meV": 4, "valence_spin_splitting_coefficient_α_eV_Å": "under 0.05", "conduction_spin_splitting_meV": 7}, "structure": {"cell": {"a": 6.757, "b": 9.97, "c": 7.338, "beta": 97.36}, "sites": [["Rb", "2a", 0, 0, 0], ["Cu", "2b", 0, 0.7106, 0.5], ["Mg", "2b", 0, 0.3489, 0.5], ["Cl", "4c", 0.1295, 0.5531, 0.6851], ["Cl", "4c", 0.1881, 0.2293, 0.7429], ["Cl", "4c", 0.1832, 0.8619, 0.66]], "relaxed_in": "r²SCAN+rVV10", "starting_structure": "a calculated one from the Alexandria database"}, "ground_state": {"method": "r²SCAN+rVV10", "program": "dft", "energy_above_hull_meV_per_atom": 87, "magnetic_order": "none"}, "notes_on_the_results": {"notes": ["Without the coupling, neither edge is a threefold level that lies clear of the other bands, so no split-off energy is given.", "Spins at the valence edge: the band's two branches lie 4.0 meV apart. The edge lies 0.072 Å⁻¹ from the zone-boundary point k = (0, 0, 0.5), where time reversal makes them meet, and 1.1 meV higher than the band there. Near that point they have no splitting that is linear in k, or one with a coefficient under 0.05 eV Å. The fit gives about 0.029, which is too small to be resolved here.", "Spins at the conduction edge: the band's two branches lie 6.6 meV apart. The edge is a valley away from the k-points at which time reversal makes them meet, so it has no linear coefficient.", "The remaining notes are on the crystal's structure and ground state.", "At its size, the gap in r²SCAN+rVV10 is typically 20 to 40% too narrow, by our tests, and can be under half the real one."]}, "run_times": {"this_property": ["r²SCAN single point, 2 runs (9 atoms): 17 s (45 k-points) and 35 s (180 k-points) on 4 vCPUs (Intel Xeon).", "r²SCAN single point with band energies (9 atoms, 100 k-points, bands at 159 k-points): 15 s on 16 vCPUs (Intel Xeon).", "r²SCAN single point with band energies, 2 runs (9 atoms, 100 k-points): 31 s (bands at 30 k-points) and 38 s (bands at 41 k-points) on 4 vCPUs (Intel Xeon).", "r²SCAN+SOC single point with band energies (9 atoms, 63 k-points, with a search for the band edges over many further k-points): 35 s on 16 vCPUs (Intel Xeon).", "Together these used 21 vCPU-minutes."]}}